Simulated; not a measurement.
{"material": "amorphous SiO₂/largely crystalline HfO₂ with an oxide layer of 75% Y and 25% Sr", "family": "dipole layers between amorphous silica and largely crystalline hafnia", "design": {"dopant": "Sr", "codopant": "Y", "share": 75}, "added_cations_1e14_per_cm2": {"Sr": 1.81, "Y": 5.44}, "method": "Learned potentials made this structure. NEP89 quenched the two films, and PET-MAD relaxed them, and then, with every mass set to 25 u, melted the middle of the stack at 5000 K, held it at 3200 K for 4.5 ps, cooled it to 1400 K in 9 ps and then to 100 K, and relaxed it. r²SCAN at 500 eV (PAW, Γ point, dipole correction) then relaxed it for up to 12 steps, towards 0.12 eV/Å. Atoms tagged 0 stayed where the potentials put them, and those tagged 2 moved as one body. The undoped stacks' and crystalline oxides' values were calculated beforehand in the DFT code, with the same PAW files. A threshold shift is the vacuum step of a blank, which is the same stack with a layer of HfO₂, less this stack's.", "check_against_measurements": "This method missed its check: for six elements, differences between mean shifts were 0.32 V off, where 0.25 was allowed and predicting no change gives 0.44. That supports a large change's direction, and not its size. The other quantities are unchecked. Measured with Sr alone, in other stacks: the most negative of five caps of unknown dose (Kirsch et al., Applied Physics Letters, 2008), whose shifts were 0.25 to 0.6 V in size (Sivasubramani et al., VLSI Symposium 2007). Measured with Y alone, in other stacks: −0.14 V for 0.1 nm of its oxide, and −0.22 V for 0.7 nm (Zheng et al., IEEE Transactions on Electron Devices, 2022).", "limits": "There is no silicon channel, gate metal or fixed charge, and the layer was put at the interface by hand. The potentials have no explicit long-range electrostatics. PET-MAD's energies favour large dipoles more than r²SCAN's do, so it probably exaggerates differences between layers. The slab's free faces can set its gap. The melt's height is fixed by an assumed volume for each oxide, which the added thickness mostly repeats.", "note": "This is one small glass. Its step scatters from glass to glass by 0.6 to 1.2 V, depending on the layer, so only the mean of many is a prediction. A state's shares are as the DFT code divides it among the atoms, and another division would give other shares.", "zero_of_the_shifts": "The blank only adds HfO₂ to HfO₂, which should shift nothing, yet its vacuum step lies 0.26 ± 0.05 V from that of the stack with no layer, for an unknown cause. So the zero of these shifts is unsure by about that much, and those from the blank were mostly more negative than the measured ones.", "threshold_shift_of_all_cells_V": {"mean": -0.587, "standard_error": 0.08, "cells": 128, "mean_from_the_stack_with_no_layer": -0.322}, "r2SCAN": {"vacuum_step_hafnia_less_silica_eV": -1.787, "slab_gap_eV": 2.736, "highest_filled_state_shares": {"O": 0.94, "Si": 0.05, "Hf": 0.0, "Y": 0.0, "Sr": 0.01}, "lowest_empty_state_shares": {"O": 0.4, "Si": 0.0, "Hf": 0.49, "Y": 0.1, "Sr": 0.0}, "threshold_shift_V": 0.194, "largest_force_left_eV_per_angstrom": 0.619, "dopants": {"Sr": {"effective_coordination_number": 5.26, "oxygen_bond_angstrom": 2.543, "share_of_its_oxygens_on_Si": 0.5, "share_of_its_oxygens_on_Hf": 0.6}, "Y": {"effective_coordination_number": 5.66, "oxygen_bond_angstrom": 2.282, "share_of_its_oxygens_on_Si": 0.27, "share_of_its_oxygens_on_Hf": 0.73}}, "Si_O_Si_bridges": 44, "oxygens_on_one_Si": 8, "O_O_bonds": 0}, "structure_from_the_learned_potentials": {"cell_angstrom": [10.5, 10.5, 29.0], "elements": "O O O Si O O Si O O Si Si Si O O Si Si O Si O Si O Si Si Si O O Si O Si O O O Si Si O O Si O O Si O O Si O O O O O O O O O O Si O Si Si O O Si O O O O O O O O Si O O O O O O O Hf Hf Hf Hf Hf Hf O Hf O Hf O O O O Hf O Hf O O O Hf O O Hf O O O O O O Hf Hf O O O O Hf Hf O O O O O O O O O O Hf O O O O O Hf Hf Hf Hf O Hf O Hf O O O O O Hf O O O O Y Y Y O Y O Sr Y Sr O O O Y O O", "tags": "1001000010000011101111011111001000101000010000101111001100011000011101012112222121111112122211222211221111112121212121112122212122112222121212211111111111111111111", "positions_angstrom": [[9.811, 10.181, 11.022], [1.394, 6.51, 7.33], [8.62, 4.161, 5.072], [0.584, 6.362, 10.856], [8.257, 10.079, 8.612], [5.277, 7.773, 5.544], [3.845, 8.242, 6.112], [9.301, 0.424, 6.51], [4.919, 8.417, 10.006], [4.896, 7.31, 8.823], [1.675, 0.043, 8.698], [8.517, 4.153, 8.2], [9.757, 8.275, 7.244], [2.667, 0.768, 7.661], [8.449, 10.05, 10.265], [6.974, 2.282, 10.956], [5.642, 2.34, 11.889], [6.628, 7.547, 6.398], [4.434, 5.915, 9.515], [0.317, 3.957, 15.263], [4.033, 2.182, 9.797], [7.452, 7.798, 12.028], [4.367, 3.67, 6.115], [4.526, 8.228, 11.55], [1.898, 4.198, 15.414], [10.027, 5.188, 11.29], [8.458, 4.942, 11.094], [0.86, 7.288, 12.118], [2.022, 5.938, 5.947], [6.277, 7.185, 7.965], [5.865, 8.079, 12.436], [3.202, 4.806, 5.981], [3.911, 0.792, 6.65], [8.727, 9.536, 7.162], [6.521, 2.645, 9.428], [3.847, 7.892, 7.716], [2.515, 0.163, 11.807], [3.892, 2.138, 5.692], [4.679, 3.568, 7.704], [0.535, 7.675, 8.05], [0.061, 2.708, 6.241], [7.989, 3.432, 11.536], [7.195, 4.681, 5.743], [7.486, 8.92, 6.33], [1.434, 8.998, 8.294], [0.747, 5.16, 5.23], [3.943, 1.703, 16.537], [3.81, 9.864, 5.869], [0.054, 7.114, 9.502], [7.506, 0.767, 10.946], [7.665, 6.163, 11.868], [3.108, 1.643, 12.135], [7.202, 4.192, 7.28], [10.064, 4.243, 5.892], [7.731, 8.604, 10.679], [3.461, 5.586, 10.792], [5.148, 2.332, 8.633], [7.341, 6.294, 5.681], [0.371, 0.977, 8.497], [4.135, 2.61, 11.359], [2.193, 0.057, 10.232], [2.702, 7.331, 5.358], [9.688, 4.899, 7.343], [8.979, 2.593, 8.317], [5.714, 4.137, 5.265], [1.927, 5.556, 10.368], [3.849, 4.198, 11.508], [8.169, 4.995, 9.512], [9.943, 1.676, 7.365], [3.673, 6.866, 11.807], [5.21, 1.019, 7.646], [3.665, 9.461, 12.146], [10.038, 0.871, 23.928], [2.113, 9.135, 16.172], [8.452, 9.392, 18.22], [1.288, 3.264, 21.912], [3.041, 4.681, 22.393], [1.288, 2.019, 23.5], [8.294, 7.263, 23.503], [4.896, 2.067, 19.994], [6.54, 4.682, 22.392], [8.117, 3.519, 19.62], [10.344, 7.048, 19.72], [10.493, 5.651, 18.202], [10.316, 2.406, 15.047], [1.108, 2.839, 19.7], [4.389, 8.824, 17.596], [8.3, 8.513, 21.92], [6.995, 6.465, 15.488], [1.29, 5.792, 22.112], [10.041, 9.928, 22.406], [1.292, 8.513, 21.919], [9.912, 1.858, 16.957], [3.091, 9.715, 20.277], [10.044, 8.56, 23.882], [3.04, 8.562, 23.876], [8.29, 2.017, 23.498], [3.038, 3.314, 23.868], [6.589, 4.632, 20.392], [6.474, 5.174, 16.792], [10.039, 3.312, 23.873], [4.789, 0.543, 22.109], [1.481, 6.914, 17.582], [6.493, 0.342, 15.525], [6.698, 9.703, 20.312], [6.942, 1.899, 20.128], [4.9, 8.934, 19.578], [5.982, 1.598, 16.783], [4.791, 5.796, 22.105], [5.019, 0.53, 18.693], [6.537, 3.313, 23.864], [2.886, 2.025, 20.018], [3.038, 9.93, 22.402], [0.108, 8.77, 16.801], [3.044, 6.119, 23.921], [1.104, 9.501, 18.474], [8.292, 0.54, 22.113], [9.972, 4.398, 20.098], [3.319, 7.244, 19.66], [6.106, 7.282, 19.322], [3.039, 0.873, 23.924], [9.96, 0.067, 16.239], [1.287, 0.541, 22.115], [4.787, 3.27, 21.909], [6.539, 9.931, 22.401], [4.517, 5.734, 17.257], [6.541, 6.12, 23.92], [9.751, 1.95, 19.384], [8.295, 3.264, 21.911], [8.292, 5.793, 22.109], [3.257, 7.444, 16.742], [8.336, 0.377, 19.507], [4.788, 2.019, 23.494], [4.793, 7.266, 23.499], [10.04, 6.118, 23.925], [10.041, 4.679, 22.397], [1.807, 4.478, 18.808], [1.291, 7.264, 23.504], [9.495, 6.997, 16.99], [6.542, 8.562, 23.873], [7.953, 4.952, 18.172], [4.791, 8.518, 21.917], [6.537, 0.873, 23.922], [1.535, 8.202, 19.846], [10.082, 4.984, 14.313], [1.462, 10.275, 12.936], [10.206, 4.073, 16.873], [1.334, 1.975, 17.766], [9.046, 6.735, 14.702], [4.79, 5.629, 19.532], [1.933, 8.246, 13.709], [7.942, 1.893, 17.742], [3.12, 3.629, 17.03], [0.047, 8.291, 14.818], [5.941, 8.656, 14.904], [2.851, 0.207, 17.693], [9.655, 0.045, 13.446], [8.165, 8.327, 13.368], [4.89, 3.489, 18.664], [9.791, 9.808, 20.403], [8.249, 7.846, 19.712], [6.149, 3.457, 16.011], [3.697, 7.448, 14.867]]}, "structure_after_r2SCAN": {"cell_angstrom": [10.5, 10.5, 29.0], "elements": "O O O Si O O Si O O Si Si Si O O Si Si O Si O Si O Si Si Si O O Si O Si O O O Si Si O O Si O O Si O O Si O O O O O O O O O O Si O Si Si O O Si O O O O O O O O Si O O O O O O O Hf Hf Hf Hf Hf Hf O Hf O Hf O O O O Hf O Hf O O O Hf O O Hf O O O O O O Hf Hf O O O O Hf Hf O O O O O O O O O O Hf O O O O O Hf Hf Hf Hf O Hf O Hf O O O O O Hf O O O O Y Y Y O Y O Sr Y Sr O O O Y O O", "tags": "1001000010000011101111011111001000101000010000101111001100011000011101012112222121111112122211222211221111112121212121112122212122112222121212211111111111111111111", "positions_angstrom": [[9.835, 10.154, 10.976], [1.394, 6.51, 7.33], [8.62, 4.161, 5.072], [0.625, 6.246, 10.81], [8.257, 10.079, 8.612], [5.277, 7.773, 5.544], [3.845, 8.242, 6.112], [9.301, 0.424, 6.51], [4.979, 8.422, 9.979], [4.896, 7.31, 8.823], [1.675, 0.043, 8.698], [8.517, 4.153, 8.2], [9.757, 8.275, 7.244], [2.667, 0.768, 7.661], [8.468, 10.007, 10.241], [6.964, 2.188, 10.946], [5.643, 2.29, 11.882], [6.628, 7.547, 6.398], [4.485, 5.903, 9.513], [0.789, 3.626, 15.253], [4.037, 2.207, 9.803], [7.6, 7.73, 11.89], [4.367, 3.67, 6.115], [4.65, 8.216, 11.527], [2.327, 4.039, 15.493], [10.106, 5.012, 11.218], [8.524, 4.806, 11.041], [0.789, 7.068, 12.183], [2.022, 5.938, 5.947], [6.277, 7.185, 7.965], [6.013, 7.915, 12.343], [3.202, 4.806, 5.981], [3.911, 0.792, 6.65], [8.727, 9.536, 7.162], [6.526, 2.611, 9.431], [3.847, 7.892, 7.716], [2.612, 0.097, 11.799], [3.892, 2.138, 5.692], [4.679, 3.568, 7.704], [0.535, 7.675, 8.05], [0.061, 2.708, 6.241], [8.016, 3.334, 11.508], [7.195, 4.681, 5.743], [7.486, 8.92, 6.33], [1.434, 8.998, 8.294], [0.747, 5.16, 5.23], [4.595, 1.069, 16.201], [3.81, 9.864, 5.869], [0.087, 7.068, 9.508], [7.472, 0.67, 10.928], [7.88, 6.082, 11.865], [3.106, 1.617, 12.144], [7.202, 4.192, 7.28], [10.064, 4.243, 5.892], [7.804, 8.505, 10.522], [3.503, 5.568, 10.775], [5.148, 2.332, 8.633], [7.341, 6.294, 5.681], [0.371, 0.977, 8.497], [4.137, 2.593, 11.372], [2.25, 0.023, 10.225], [2.702, 7.331, 5.358], [9.688, 4.899, 7.343], [8.979, 2.593, 8.317], [5.714, 4.137, 5.265], [1.982, 5.491, 10.316], [3.895, 4.2, 11.53], [8.162, 4.987, 9.504], [9.943, 1.676, 7.365], [3.656, 6.921, 11.72], [5.21, 1.019, 7.646], [3.875, 9.494, 12.11], [10.778, 0.284, 23.572], [2.624, 8.587, 15.886], [9.18, 8.939, 17.853], [2.029, 2.677, 21.556], [3.781, 4.094, 22.037], [2.029, 1.432, 23.144], [9.034, 6.676, 23.147], [5.588, 1.45, 19.664], [7.281, 4.095, 22.036], [8.746, 2.971, 19.125], [11.211, 6.43, 19.685], [11.34, 5.14, 18.101], [10.966, 2.054, 14.916], [1.854, 2.24, 19.402], [5.023, 8.229, 17.198], [9.04, 7.926, 21.564], [7.701, 6.104, 14.998], [2.03, 5.205, 21.757], [10.782, 9.34, 22.05], [2.032, 7.926, 21.564], [10.594, 1.347, 16.768], [3.839, 9.118, 19.9], [10.785, 7.972, 23.526], [3.78, 7.974, 23.52], [9.03, 1.429, 23.142], [3.778, 2.727, 23.512], [7.343, 4.062, 20.05], [7.036, 4.643, 16.071], [10.779, 2.725, 23.517], [5.529, -0.044, 21.753], [2.277, 6.434, 17.542], [7.332, -0.058, 15.187], [7.432, 9.162, 19.975], [7.635, 1.38, 19.826], [5.672, 8.33, 19.213], [6.632, 1.135, 16.432], [5.532, 5.209, 21.749], [5.752, -0.064, 18.333], [7.278, 2.726, 23.508], [3.577, 1.334, 19.685], [3.778, 9.342, 22.046], [0.51, 8.32, 16.724], [3.785, 5.532, 23.565], [1.775, 8.928, 18.239], [9.032, -0.048, 21.758], [10.601, 3.851, 19.698], [4.23, 6.627, 19.401], [6.947, 6.803, 18.918], [3.78, 0.286, 23.568], [10.588, -0.375, 15.949], [2.028, -0.046, 21.759], [5.527, 2.682, 21.553], [7.28, 9.343, 22.045], [5.172, 5.188, 16.74], [7.282, 5.532, 23.564], [10.461, 1.38, 19.048], [9.036, 2.677, 21.556], [9.033, 5.205, 21.753], [3.846, 6.898, 16.345], [9.032, -0.142, 19.27], [5.528, 1.432, 23.138], [5.533, 6.678, 23.143], [10.781, 5.53, 23.569], [10.782, 4.092, 22.041], [2.633, 3.863, 18.618], [2.032, 6.677, 23.148], [10.071, 6.506, 17.303], [7.283, 7.974, 23.517], [8.006, 4.243, 17.694], [5.531, 7.931, 21.561], [7.278, 0.286, 23.566], [2.394, 7.565, 19.502], [10.452, 4.549, 14.301], [1.598, 10.051, 12.897], [10.668, 3.566, 16.858], [2.052, 1.449, 17.461], [9.569, 6.404, 13.855], [5.734, 5.057, 18.998], [2.277, 8.062, 13.656], [8.571, 1.423, 17.454], [3.785, 3.023, 16.713], [0.425, 7.723, 14.787], [6.488, 8.274, 14.842], [3.521, -0.375, 17.447], [9.77, -0.09, 13.437], [8.418, 8.284, 13.135], [5.528, 2.823, 18.282], [10.476, 9.234, 20.057], [9.115, 7.302, 19.316], [6.606, 2.88, 15.426], [4.177, 7.079, 14.466]]}, "run_times": ["melt and quench of 2 cells with the learned potential PET-MAD, 64 runs (163 atoms): 2,223 to 6,086 s each on 4 vCPUs (AMD EPYC, Intel Xeon).", "r²SCAN relaxation, 128 runs (163 atoms): 107 to 1,267 s each on 16 vCPUs (AMD EPYC, Intel Xeon).", "HSE06 single point, 4 runs (163 atoms): 440 to 743 s each on 16 vCPUs (AMD EPYC)."]}